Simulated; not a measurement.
{"formula": "BaCuAs", "space_group": "P2_13", "property": "band gap", "method": {"name": "HSE06, without phonons or spin–orbit coupling, but for the values that name the coupling", "program": "dft", "known_error": "In our tests on 80 compounds of Cu or Ag, HSE06 missed the measured gap by 0.35 eV on average, and was usually too narrow."}, "notes": ["HSE06's band edges were sought on its k-mesh, at points where the ground state's bands lie at or near their edges, and where its own levels pointed to a narrower gap. So a place that symmetry doesn't fix is usually taken from those bands, and is only rough.", "Coordinates of k are in the reciprocal axes of the conventional cell."], "caution": "The crystal's structure or ground state is in some doubt; see the notes after the results.", "values": {"band_gap_eV": 1.39, "gap_type": "indirect", "valence_top_at": "M", "conduction_bottom_at": "near k = (0.44, 0, 0)", "least_direct_gap_eV": 1.7, "least_direct_gap_at": "near k = (0.29, 0.29, 0.29)", "band_gap_with_spin_orbit_eV": 1.37}, "structure": {"cell": {"a": 6.662}, "sites": [["Ba", "4a", 0.1089, 0.1089, 0.1089], ["Cu", "4a", 0.393, 0.393, 0.393], ["As", "4a", 0.8255, 0.8255, 0.8255]], "relaxed_in": "r²SCAN+rVV10", "starting_structure": "a calculated one from the Alexandria database"}, "ground_state": {"method": "r²SCAN+rVV10", "program": "dft", "energy_above_hull_meV_per_atom": 57, "band_gap_eV": 0.96, "magnetic_order": "none"}, "notes_on_the_results": {"notes": ["The gap with spin–orbit coupling is HSE06's, less the 0.02 eV that the coupling takes from the gap in r²SCAN on this structure.", "The remaining notes are on the crystal's structure and ground state.", "The crystal lies 57 meV per atom above another structure of this formula, one from the Materials Project in space group P6_3/mmc."]}, "run_times": {"this_property": ["HSE06 single point with band energies, 2 runs (12 atoms, 54 k-points): 25 s (bands at 1 k-point) and 63 s (bands at 6 k-points) on 16 vCPUs (Intel Xeon).", "r²SCAN single point, 2 runs (12 atoms): 7 s (32 k-points) and 17 s (128 k-points) on 4 vCPUs (Intel Xeon).", "r²SCAN single point with band energies, 3 runs (12 atoms, 5×5×5 k-mesh): from 30 s (bands at 31 k-points) to 37 s (bands at 35 k-points) on 4 vCPUs (Intel Xeon), summing to 1.7 min.", "r²SCAN+SOC single point with band energies (12 atoms, 54 k-points, with a search for the band edges over many further k-points): 38 s on 16 vCPUs (Intel Xeon).", "Together these used 42 vCPU-minutes.", "Of these, the runs added for a study of the band edges with spin–orbit coupling (methods run: r²SCAN, r²SCAN+SOC) used 18 vCPU-minutes.", "A calculation may also rest on runs that weren't added for it."]}}